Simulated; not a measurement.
{"material": "amorphous Nb₀.₉Zr₀.₁O₂.₄₅ on monolayer WSe₂", "family": "amorphous insulators on monolayer channels", "design": {"channel": "WSe2", "host": "Nb", "guest": "Zr", "share": 0.1, "nitrogen": 0}, "what": "one periodic stack of amorphous Nb₀.₉Zr₀.₁O₂.₄₅ and monolayer WSe₂, with two interfaces", "formula": "Nb30W12Zr3H8O85Se24", "method": "A stack is periodic, with one perfect trigonal prismatic sheet of 12 formula units between the two faces of a film of the insulator. The film was melted and quenched alone by the learned potential PET-MAD, with every mass set to 25 u, and four hydrogens on each face, which extra anions balance (two H₂O in an oxide). Restraints kept it within 21 Å, the anions apart, and each hydrogen on an anion near its face. That potential, with D3's dispersion, laid the sheet on the film and set the stack's height. Then r²SCAN+rVV10 relaxed its atoms for up to about eight steps at Γ, and r²SCAN at one other k-point lined up the sheet and the film's middle by the potentials at their atoms. The insulator's edges are medians over 6 cells of the glass alone, which PET-MAD quenched and r²SCAN relaxed. They are from PBE0 with 1/ε∞ of exact exchange, in one snapshot of PET-MAD's zero-point and 300 K vibrations. The sheet is cut from the 2H crystal, as r²SCAN+rVV10 relaxes that. Its edges are the free sheet's in HSE06, each moved as spin–orbit coupling moves r²SCAN's. The code is our DFT code, but for the crystal, the spin–orbit shifts and the glass's ε∞, which are VASP's.", "check_against_measurements": {"summary": "This method failed its check, against 20 barriers for holes by photoemission on MoS₂ and WS₂ of one or more layers. A change of insulator was 1.31 eV off (root mean square), where 0.5 was allowed and predicting no change gives 1.28. The values were 1.0 eV off, and the worst, one each of TiO₂ and ZnO, 2.5 eV. Three changes of channel on silica were 0.95 eV off, against 0.57. Six conduction edges by internal photoemission were from 0.4 eV too low to 1.4 eV too high. These figures are from before hydrogen was tethered to the anions in the melt. The channel's gap, which the barrier for electrons subtracts, is unchecked, as are the density, the permittivity and the bonds.", "properties": {}}, "caveats": ["The barriers rest on the dipoles of the film's faces, which the potential and the assumed amount of hydrogen set, and the standard errors leave that out. The potential feels no long-range field, and nothing keeps a film unpolarised. So a stack's barriers are for the film's middle, between faces whose own can differ by 2 eV. An insulator that is grown on a sheet may meet it quite differently, and its screening of the sheet's gap isn't included.", "A stack has a gap if r²SCAN gives it over 0.3 eV at its one k-point. The others are averaged in, and the mean is unsound if they are the majority.", "By our own rule, a cell is partly crystallised if its cations' strongest Bragg peak is over half a perfect crystal's. Glassy ones have 0.15 to 0.4 of it, and some lie between.", "The hybrid's gaps of these glasses can miss those of real films by about 2 eV either way. Silica's is 9.9 eV against a measured 8.9 (Afanas'ev and Stesmans, 2000).", "The quick quench leaves defects in some films, such as molecules of water, or silicon with under four anions."], "this_stack": {"electron_barrier_ev": -0.292, "hole_barrier_ev": 3.912, "r2scan_gap_at_one_k_point_ev": 1.028}, "mean_of_all_stacks": {"electron_barrier_ev": -0.412, "hole_barrier_ev": 4.029, "percent_with_a_gap": 100.0}, "partly_crystallised": false, "strongest_bragg_peak_of_the_cations": 0.264, "closest_pair_across_without_hydrogen": {"atoms": "Se–O", "angstrom": 3.07}, "hydrogens_on_no_anion": 0, "oxygens_with_two_or_more_hydrogens": 1, "quench_ps": 14.1, "structure_from_learned_potential": {"lattice_angstrom": [[11.424, 0.0, 0.0], [-5.712, 9.894, 0.0], [0.0, 0.0, 27.124]], "sites_fractional": [["W", 0.1424, 0.6616, 0.0595], ["Se", 0.8078, 0.3276, 0.999], ["Se", 0.8097, 0.3295, 0.1205], ["W", 0.3086, 0.9942, 0.0598], ["Se", 0.9763, 0.662, 0.998], ["Se", 0.9756, 0.6609, 0.1212], ["W", 0.1418, 0.1615, 0.0596], ["Se", 0.8103, 0.8291, 0.9976], ["Se", 0.8081, 0.8281, 0.121], ["W", 0.3092, 0.4966, 0.0596], ["Se", 0.9759, 0.1616, 0.9981], ["Se", 0.9752, 0.1618, 0.1207], ["W", 0.476, 0.8282, 0.0594], ["Se", 0.1423, 0.4951, 0.998], ["Se", 0.1421, 0.4951, 0.1208], ["W", 0.4748, 0.3285, 0.0591], ["Se", 0.141, 0.9932, 0.9992], ["Se", 0.1419, 0.9947, 0.121], ["W", 0.6426, 0.6634, 0.0588], ["Se", 0.3082, 0.3295, 0.9987], ["Se", 0.309, 0.3288, 0.1207], ["W", 0.8087, 0.9943, 0.0594], ["Se", 0.4754, 0.6622, 0.9975], ["Se", 0.4765, 0.6625, 0.1208], ["W", 0.6421, 0.161, 0.06], ["Se", 0.3092, 0.8284, 0.9982], ["Se", 0.3092, 0.8281, 0.121], ["W", 0.81, 0.4963, 0.0592], ["Se", 0.4757, 0.1609, 0.9987], ["Se", 0.4754, 0.1624, 0.1207], ["W", 0.9745, 0.8269, 0.0598], ["Se", 0.6427, 0.4952, 0.9977], ["Se", 0.6415, 0.4963, 0.1191], ["W", 0.9761, 0.3288, 0.0593], ["Se", 0.6427, 0.9954, 0.9982], ["Se", 0.6424, 0.9947, 0.1209], ["O", 0.9509, 0.7418, 0.4702], ["O", 0.1606, 0.4762, 0.4646], ["O", 0.2624, 0.3317, 0.2795], ["Nb", 0.0006, 0.7202, 0.5409], ["O", 0.7847, 0.5248, 0.8141], ["Nb", 0.6479, 0.7991, 0.6778], ["O", 0.5813, 0.6166, 0.8127], ["Nb", 0.3982, 0.4034, 0.4019], ["O", 0.4931, 0.2568, 0.268], ["O", 0.1186, 0.0403, 0.797], ["O", 0.3497, 0.3454, 0.468], ["Nb", 0.8297, 0.4446, 0.6763], ["O", 0.6645, 0.7433, 0.4748], ["O", 0.936, 0.0893, 0.7779], ["O", 0.621, 0.7205, 0.3548], ["Nb", 0.5397, 0.8075, 0.4684], ["Zr", 0.397, 0.5575, 0.7741], ["Nb", 0.4078, 0.3883, 0.6085], ["Nb", 0.6796, 0.2861, 0.2652], ["Nb", 0.7278, 0.4305, 0.5439], ["O", 0.6001, 0.9157, 0.401], ["O", 0.7159, 0.257, 0.5361], ["Nb", 0.1538, 0.4384, 0.6707], ["Nb", 0.9321, 0.5035, 0.3332], ["O", 0.5142, 0.7064, 0.7273], ["Nb", 0.5673, 0.0508, 0.3716], ["O", 0.4305, 0.639, 0.2894], ["O", 0.4095, 0.0297, 0.3949], ["Nb", 0.8234, 0.1572, 0.7331], ["O", 0.4441, 0.7341, 0.5276], ["O", 0.4073, 0.687, 0.4225], ["O", 0.2725, 0.1613, 0.9084], ["O", 0.7481, 0.9758, 0.6992], ["O", 0.3271, 0.2284, 0.3757], ["O", 0.5394, 0.8108, 0.6266], ["O", 0.5112, 0.573, 0.6337], ["O", 0.4541, 0.1299, 0.4955], ["O", 0.7591, 0.4503, 0.6167], ["O", 0.6652, 0.1886, 0.3249], ["O", 0.7073, 0.4635, 0.2255], ["Nb", 0.1769, 0.5628, 0.4112], ["O", 0.848, 0.7815, 0.7995], ["Nb", 0.4205, 0.6496, 0.59], ["O", 0.4987, 0.4386, 0.3344], ["O", 0.8297, 0.6932, 0.3953], ["O", 0.9895, 0.55, 0.4082], ["O", 0.8776, 0.4133, 0.2714], ["Nb", 0.5372, 0.0974, 0.8076], ["O", 0.7877, 0.8118, 0.633], ["O", 0.4455, 0.9212, 0.8332], ["O", 0.3345, 0.6396, 0.8242], ["O", 0.0087, 0.7897, 0.6039], ["O", 0.2883, 0.1928, 0.7194], ["O", 0.1832, 0.833, 0.5173], ["O", 0.7556, 0.9382, 0.8566], ["Nb", 0.4828, 0.2892, 0.7172], ["O", 0.0397, 0.2491, 0.7045], ["Nb", 0.2584, 0.7557, 0.8252], ["O", 0.0152, 0.969, 0.8806], ["O", 0.7561, 0.4581, 0.3474], ["O", 0.9222, 0.3602, 0.894], ["O", 0.4927, 0.3075, 0.6498], ["O", 0.9503, 0.5446, 0.545], ["O", 0.2842, 0.2111, 0.5725], ["O", 0.5051, 0.9173, 0.3178], ["O", 0.7735, 0.2456, 0.688], ["Nb", 0.9195, 0.7897, 0.6674], ["O", 0.0619, 0.4407, 0.3475], ["Nb", 0.0297, 0.7427, 0.4023], ["Nb", 0.2074, 0.0284, 0.8564], ["O", 0.2541, 0.5833, 0.6195], ["Nb", 0.4702, 0.753, 0.3451], ["O", 0.6929, 0.4251, 0.724], ["Nb", 0.1335, 0.1838, 0.7491], ["O", 0.1415, 0.5099, 0.2422], ["O", 0.6734, 0.0699, 0.7743], ["O", 0.6678, 0.1811, 0.2181], ["Zr", 0.2366, 0.496, 0.299], ["O", 0.2239, 0.0605, 0.2957], ["O", 0.7492, 0.6453, 0.283], ["Nb", 0.6804, 0.5966, 0.3427], ["O", 0.7257, 0.4577, 0.4743], ["Zr", 0.8651, 0.4065, 0.8305], ["O", 0.4469, 0.926, 0.4756], ["O", 0.5827, 0.524, 0.421], ["O", 0.0719, 0.5827, 0.8461], ["O", 0.0179, 0.6947, 0.3318], ["O", 0.5396, 0.3662, 0.5511], ["O", 0.8982, 0.3227, 0.7743], ["Nb", 0.7455, 0.6338, 0.4637], ["Nb", 0.2855, 0.9423, 0.4601], ["O", 0.3806, 0.1203, 0.828], ["O", 0.6807, 0.9885, 0.4997], ["Nb", 0.9078, 0.9467, 0.8256], ["O", 0.2545, 0.3536, 0.6443], ["Nb", 0.3514, 0.2181, 0.5114], ["O", 0.1516, 0.9239, 0.4057], ["O", 0.9295, 0.6302, 0.6921], ["O", 0.2019, 0.8672, 0.8685], ["O", 0.2008, 0.7495, 0.4306], ["O", 0.3853, 0.4854, 0.5558], ["O", 0.2812, 0.4573, 0.3783], ["O", 0.2172, 0.7757, 0.7667], ["O", 0.9994, 0.449, 0.6596], ["O", 0.0201, 0.942, 0.6985], ["Nb", 0.3483, 0.2452, 0.3043], ["O", 0.7436, 0.6991, 0.7133], ["Nb", 0.6986, 0.5924, 0.7742], ["O", 0.2161, 0.0618, 0.4825], ["O", 0.4961, 0.4436, 0.7497], ["O", 0.7858, 0.6379, 0.5366], ["O", 0.6788, 0.1726, 0.4287], ["O", 0.2301, 0.3364, 0.7833], ["O", 0.5065, 0.1509, 0.7432], ["O", 0.2416, 0.5298, 0.7241], ["O", 0.2766, 0.6684, 0.3449], ["Nb", 0.6225, 0.1105, 0.4908], ["O", 0.6692, 0.239, 0.8433], ["H", 0.0458, 0.471, 0.2363], ["H", 0.7357, 0.5493, 0.2479], ["H", 0.6256, 0.449, 0.2094], ["H", 0.1916, 0.9803, 0.3155], ["H", 0.8711, 0.2709, 0.9075], ["H", 0.0882, 0.5393, 0.8739], ["H", 0.3658, 0.2305, 0.9053], ["H", 0.6656, 0.9114, 0.8453]]}, "structure_after_r2scan": {"lattice_angstrom": [[11.424, 0.0, 0.0], [-5.712, 9.894, 0.0], [0.0, 0.0, 27.124]], "sites_fractional": [["W", 0.1087, 0.6716, 0.057], ["Se", 0.7742, 0.3374, 0.9954], ["Se", 0.777, 0.3391, 0.1179], ["W", 0.2756, 0.0043, 0.0575], ["Se", 0.9426, 0.6719, 0.995], ["Se", 0.9418, 0.6707, 0.1187], ["W", 0.1089, 0.1714, 0.057], ["Se", 0.7759, 0.838, 0.995], ["Se", 0.775, 0.8381, 0.1186], ["W", 0.2761, 0.5053, 0.0572], ["Se", 0.9422, 0.1704, 0.9951], ["Se", 0.9417, 0.1716, 0.1183], ["W", 0.4421, 0.8376, 0.057], ["Se", 0.11, 0.5058, 0.9953], ["Se", 0.1081, 0.5042, 0.1183], ["W", 0.4408, 0.3368, 0.0568], ["Se", 0.1083, 0.0032, 0.9964], ["Se", 0.1084, 0.0045, 0.1189], ["W", 0.6084, 0.6727, 0.0566], ["Se", 0.2749, 0.3387, 0.9956], ["Se", 0.2752, 0.3378, 0.1188], ["W", 0.7754, 0.0042, 0.0568], ["Se", 0.4416, 0.6715, 0.995], ["Se", 0.4423, 0.6718, 0.1188], ["W", 0.6094, 0.171, 0.0574], ["Se", 0.2757, 0.8382, 0.9956], ["Se", 0.2755, 0.8373, 0.1189], ["W", 0.7763, 0.5051, 0.0566], ["Se", 0.443, 0.1702, 0.9961], ["Se", 0.4428, 0.1715, 0.119], ["W", 0.9415, 0.8371, 0.0572], ["Se", 0.6081, 0.5046, 0.9953], ["Se", 0.6078, 0.505, 0.1171], ["W", 0.9423, 0.338, 0.0563], ["Se", 0.6087, 0.0046, 0.9953], ["Se", 0.609, 0.0037, 0.1186], ["O", 0.9632, 0.7412, 0.4705], ["O", 0.1682, 0.4709, 0.4645], ["O", 0.2651, 0.3211, 0.2829], ["Nb", 0.0103, 0.7173, 0.5413], ["O", 0.7899, 0.5194, 0.8153], ["Nb", 0.6572, 0.7943, 0.6786], ["O", 0.5918, 0.6149, 0.8139], ["Nb", 0.4072, 0.4004, 0.4039], ["O", 0.5009, 0.2627, 0.2638], ["O", 0.1252, 0.0398, 0.7979], ["O", 0.3609, 0.3438, 0.4701], ["Nb", 0.8397, 0.439, 0.6773], ["O", 0.6749, 0.7401, 0.4749], ["O", 0.9444, 0.0897, 0.7776], ["O", 0.6318, 0.7154, 0.3561], ["Nb", 0.5519, 0.8067, 0.4682], ["Zr", 0.4072, 0.5549, 0.7767], ["Nb", 0.4222, 0.3875, 0.6095], ["Nb", 0.6839, 0.2838, 0.2612], ["Nb", 0.7392, 0.429, 0.5445], ["O", 0.6067, 0.9114, 0.4017], ["O", 0.7245, 0.2559, 0.5343], ["Nb", 0.1642, 0.4341, 0.6715], ["Nb", 0.9418, 0.4999, 0.3324], ["O", 0.5251, 0.7009, 0.728], ["Nb", 0.5761, 0.049, 0.3697], ["O", 0.441, 0.6301, 0.2917], ["O", 0.4199, 0.0257, 0.3942], ["Nb", 0.8275, 0.1508, 0.7363], ["O", 0.4561, 0.7332, 0.5276], ["O", 0.4165, 0.6819, 0.4231], ["O", 0.2701, 0.1667, 0.9064], ["O", 0.7557, 0.9702, 0.701], ["O", 0.3382, 0.2276, 0.3786], ["O", 0.5495, 0.8069, 0.6273], ["O", 0.5256, 0.5717, 0.6338], ["O", 0.4637, 0.1277, 0.4946], ["O", 0.7706, 0.4466, 0.6171], ["O", 0.6613, 0.1883, 0.3229], ["O", 0.7201, 0.4622, 0.2199], ["Nb", 0.1881, 0.5605, 0.4118], ["O", 0.859, 0.7789, 0.7978], ["Nb", 0.4316, 0.6473, 0.5899], ["O", 0.5083, 0.4305, 0.3359], ["O", 0.8404, 0.6923, 0.3961], ["O", 0.0013, 0.5519, 0.4088], ["O", 0.8815, 0.4083, 0.2719], ["Nb", 0.539, 0.0948, 0.8111], ["O", 0.7979, 0.8082, 0.6338], ["O", 0.455, 0.9202, 0.8371], ["O", 0.3459, 0.6406, 0.8249], ["O", 0.0155, 0.7814, 0.6043], ["O", 0.2979, 0.1942, 0.72], ["O", 0.1946, 0.8317, 0.5183], ["O", 0.7557, 0.9261, 0.8521], ["Nb", 0.4932, 0.2859, 0.7184], ["O", 0.0543, 0.25, 0.7052], ["Nb", 0.2664, 0.7544, 0.8281], ["O", 0.0168, 0.9596, 0.88], ["O", 0.7707, 0.4574, 0.3517], ["O", 0.9351, 0.353, 0.8932], ["O", 0.5031, 0.304, 0.6506], ["O", 0.9593, 0.5408, 0.5444], ["O", 0.2961, 0.2081, 0.5736], ["O", 0.5188, 0.9122, 0.3176], ["O", 0.7845, 0.2431, 0.6888], ["Nb", 0.9278, 0.7835, 0.6685], ["O", 0.0705, 0.4382, 0.3494], ["Nb", 0.04, 0.7395, 0.4016], ["Nb", 0.2102, 0.0259, 0.8585], ["O", 0.2664, 0.5796, 0.6195], ["Nb", 0.4815, 0.7482, 0.3464], ["O", 0.7013, 0.4201, 0.7242], ["Nb", 0.1446, 0.1843, 0.7505], ["O", 0.1506, 0.5109, 0.2454], ["O", 0.6778, 0.0678, 0.7753], ["O", 0.6711, 0.1749, 0.2161], ["Zr", 0.246, 0.4914, 0.3002], ["O", 0.2506, 0.0554, 0.3059], ["O", 0.7564, 0.634, 0.2839], ["Nb", 0.6901, 0.59, 0.3434], ["O", 0.7385, 0.4574, 0.4744], ["Zr", 0.8727, 0.4013, 0.8331], ["O", 0.4568, 0.9231, 0.4759], ["O", 0.5937, 0.52, 0.422], ["O", 0.0805, 0.583, 0.8471], ["O", 0.0257, 0.6917, 0.3319], ["O", 0.5508, 0.3647, 0.5516], ["O", 0.9045, 0.3177, 0.7761], ["Nb", 0.7579, 0.6327, 0.4637], ["Nb", 0.2944, 0.9374, 0.4612], ["O", 0.3866, 0.1183, 0.8298], ["O", 0.6904, 0.9869, 0.4988], ["Nb", 0.913, 0.9421, 0.8248], ["O", 0.2688, 0.3527, 0.6451], ["Nb", 0.3603, 0.2134, 0.5124], ["O", 0.1672, 0.9202, 0.4044], ["O", 0.9377, 0.6241, 0.694], ["O", 0.2114, 0.8681, 0.8704], ["O", 0.2118, 0.7475, 0.432], ["O", 0.397, 0.4834, 0.5564], ["O", 0.2904, 0.4541, 0.379], ["O", 0.2316, 0.7803, 0.7695], ["O", 0.0113, 0.448, 0.6609], ["O", 0.0281, 0.9355, 0.6996], ["Nb", 0.3628, 0.2451, 0.3054], ["O", 0.7515, 0.6921, 0.7129], ["Nb", 0.7078, 0.5886, 0.7751], ["O", 0.2245, 0.0573, 0.4829], ["O", 0.5051, 0.4377, 0.7522], ["O", 0.7969, 0.6364, 0.5372], ["O", 0.6876, 0.1685, 0.4272], ["O", 0.2403, 0.336, 0.7854], ["O", 0.512, 0.1468, 0.745], ["O", 0.2529, 0.5256, 0.7246], ["O", 0.2876, 0.666, 0.3453], ["Nb", 0.6321, 0.1089, 0.4894], ["O", 0.6766, 0.2369, 0.8442], ["H", 0.0618, 0.4716, 0.2311], ["H", 0.7453, 0.5437, 0.2421], ["H", 0.6442, 0.4517, 0.2001], ["H", 0.2169, 1.0, 0.3358], ["H", 0.8948, 0.2754, 0.9145], ["H", 0.0948, 0.5438, 0.8769], ["H", 0.3644, 0.2355, 0.9064], ["H", 0.6627, 0.9006, 0.8458]]}, "definitions": "The barrier for holes is the channel's valence edge less the insulator's, and that for electrons is the insulator's conduction edge less the channel's. By our own rule, the glass's valence edge passes over one filled level for every 20 anions, which in oxides usually puts it 0.2 to 0.7 eV under the highest, and with nitrogen can put it further. Its conduction edge passes over up to as many empty levels that are spread over fewer than ten atoms.", "run_times": ["r²SCAN and HSE06 on the channel in our DFT code, 2 runs (3 to 12 atoms): 24 to 45 s each on 16 vCPUs (AMD EPYC, Intel Xeon).", "melt, quench and vibrations of the glass with PET-MAD, 6 runs (100 atoms): 1,898 to 2,114 s each on 4 vCPUs (AMD EPYC).", "r²SCAN relaxation of the glass in our DFT code, 6 runs (100 atoms): 199 to 458 s each on 16 vCPUs (AMD EPYC).", "levels of the glass in our DFT code, once with HSE06 and twice with dielectric-dependent PBE0, 6 runs (100 atoms): 321 to 491 s each on 16 vCPUs (AMD EPYC, Intel Xeon).", "melt and quench of the film with PET-MAD, 16 runs (126 atoms): 1,323 to 2,198 s each on 4 vCPUs (AMD EPYC, Intel Xeon).", "relaxation of the sheet on the film with PET-MAD and D3, 16 runs (162 atoms): 362 to 617 s each on 4 vCPUs (AMD EPYC).", "r²SCAN+rVV10 relaxation of the stack in our DFT code, 16 runs (162 atoms): 83 to 494 s each on 16 vCPUs (AMD EPYC, Intel Xeon)."]}